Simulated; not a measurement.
{"formula": "Ba2Bi2O5", "space_group": "P2_1/c", "property": "barrier to an ion's migration", "of": {"ion": "Ba", "charge": 2, "mechanism": "vacancy", "path": "the easiest"}, "method": {"name": "HSE06 in a supercell, on paths from nudged elastic bands in the learned potential PET-MAD", "program": "The DFT code, with UPET 0.3.1 and ASE 3.30 for the paths", "known_error": "In our tests on 21 barriers of charged defects in insulators, nearly all of them vacancies, HSE06 missed the measured one by 0.16 eV on average and was too low in 17, where r²SCAN missed by 0.13 eV."}, "notes": ["The barrier is the least energy, above the lowest form of one isolated vacancy, at which the hops that were found join into an endless path. The energy to make the vacancy, its binding to other defects, and zero-point motion are left out.", "The supercell has 72 atoms and repeats every 11.6 Å, with the crystal's lattice held. The vacancy is made by removing Ba²⁺, against a uniform background charge, so no polaron goes with it. The lattice is r²SCAN's, and HSE06's own could give another barrier. The potential has no notion of charge, so its own energies may be those of another charge.", "The potential's own values and the size corrections come from structures that the learned potential PET-MAD relaxed and DFT didn't. The potential was trained on r²SCAN, and has no notion of charge.", "Each energy has its own size correction, for the strain between the defect and its periodic copies, which the potential finds in a cell of 288 atoms. By a sum over point charges, the charge's interaction with its copies makes the barrier too high by about 0.7 eV divided by the static permittivity, which wasn't calculated.", "HSE06 samples the supercell's whole zone with one special k-point.", "Fixed settings of the search for hops, unless a run says otherwise: BFGS relaxes the defect's forms to 0.015 eV/Å or for 150 steps, whichever comes first. A band starts with 5 to 9 images between its ends, and has springs of 1 eV/Å² and the improved tangent. FIRE moves it to 0.3 eV/Å or for 25 steps, and then, with its top image climbing and looser limits for the others, to 0.04 eV/Å or for 80 steps. A band that passes a resting place is split there. A top image that hasn't settled is then moved on its own, by BFGS. A hop is given up if its ends relax to other places, if over 0.12 eV/Å is left on its top image, or if an atom jumps over 2.2 Å between images. In a larger cell BFGS relaxes each form and saddle to 0.01 eV/Å or for 110 steps, with a saddle kept from moving along its band. Any band still running 120 minutes into the search is stopped, and so is any relaxation at 180 minutes.", "Fixed settings of DFT's correction of a hop: it takes up to 10 quasi-Newton steps, which start from the potential's force constants and move no atom over 0.2 Å. They end once the next is predicted to change the energy by under 0.02 eV, or 0.06 after the last that is allowed, and that change is added. A saddle whose first forces reach 0.15 eV/Å (rms) is also tested by a step off it, if any step is left. HSE06 takes its own such steps after the semilocal functional's, from that one's geometry and force constants wherever it has settled the cell.", "The values leave out spin–orbit coupling.", "The remaining notes are on the crystal's structure and ground state.", "With spin–orbit coupling a gap in r²SCAN is usually too narrow, so it needn't be nearer the real one than the gap without."], "caution": "Some of these results are doubtful; see the notes after them.", "structure": {"cell": {"a": 7.415, "b": 7.545, "c": 6.166, "beta": 100.36}, "sites": [["Ba", "4e", 0.3662, 0.0758, 0.2245], ["Bi", "4e", 0.1295, 0.6199, 0.2298], ["O", "2a", 0, 0, 0], ["O", "4e", 0.3091, 0.7316, 0.961], ["O", "4e", 0.3139, 0.0875, 0.7569]], "relaxed_in": "r²SCAN", "starting_structure": "a calculated one from the Materials Project"}, "values": {"barrier_eV": 1.02, "path_crosses_the_crystal": "in the bc plane", "hops_calculated_in_DFT": [{"between": "two Ba sites", "length_Å": 4.05, "direction": "in the bc plane", "saddle_above_the_lowest_form_eV": 1.02}, {"between": "two Ba sites", "length_Å": 3.86, "saddle_above_the_lowest_form_eV": 1.11}], "neighbours_of_the_moving_ion": {"at_the_limiting_saddle": "4 O at 2.42 to 2.81 Å, 1 more O at 3.55 Å and 2 Ba at 3.61 to 3.79 Å", "nearest_other_atom_there": "Bi at 3.67 Å", "nearest_O_there_had_they_not_moved": "1.88 to 3.21 Å", "nearest_O_when_it_is_on_its_lattice_site": "5 at 2.58 to 2.87 Å"}, "size_correction_in_the_barrier_eV": -0.08, "by_the_learned_potential_alone": {"barrier_eV": 1.16, "energies_along_the_limiting_hop_without_size_correction_eV": [0.0, 0.14, 0.53, 0.96, 1.25, 0.91, 0.44, 0.14, 0.01], "limiting_hop_bows_by_Å": 0.2}}, "ground_state": {"method": "r²SCAN", "program": "dft", "energy_above_hull_meV_per_atom": 0, "magnetic_order": "none"}, "notes_on_the_results": {"notes": ["The path that was followed crosses the crystal along c. With other hops, which only the potential followed here and puts no higher than the limiting one, a path crosses the crystal in the bc plane.", "For comparison, r²SCAN by the DFT code puts the limiting saddle 1.10 eV above the same form of the vacancy, with the same correction for the cell's size, where HSE06 has 1.02.", "On the vacancy as r²SCAN had relaxed it, HSE06 found forces of 0.29 eV/Å (rms), and took 1 step, which moved atoms by up to 0.08 Å. On the saddle as r²SCAN had relaxed it, HSE06 found forces of 0.29 eV/Å (rms), and took 1 step, which moved atoms by up to 0.11 Å.", "HSE06's barrier was sought only for the easiest path. In the semilocal functional, the easiest path takes 1.10 eV, and joining hops into one network in all three directions takes 5.65 eV without a size correction, by a calculation that rests partly on structures which only the potential relaxed. The search tries no hop longer than 6.3 Å, and the 5.65 eV hop is nearly that long, so it may have missed a lower path.", "In the supercell the potential has 1.25 eV for the saddle that limits its own easiest path, and on the same structures, with no atom moved, a second potential, PET-OMat, has 1.23 eV.", "The search follows a limited number of forms and hops, and can miss a lower path. Of 7 candidate hops, 6 were followed to a saddle.", "The remaining notes are on the crystal's structure and ground state.", "Learned potentials relaxed some other structures of this formula and put them higher, and DFT didn't calculate them, so one may still be lower.", "Without spin–orbit coupling, a wide gap in r²SCAN of an oxide of Bi is typically within about 10% of the measured edge of absorption."]}, "run_times": {"this_property": ["HSE06 single point, 9 runs: from 58 s (18 atoms, 20 k-points) to 3.6 min (71 atoms, 1 k-point, charged cell) on 16 vCPUs (AMD EPYC), summing to 25 min.", "r²SCAN single point, 7 runs: from 18 s (18 atoms, 20 k-points) to 64 s (71 atoms, 1 k-point, charged cell) on 4 vCPUs, summing to 5.8 min.", "The learned potential PET-MAD, relaxations and nudged elastic bands for a vacancy's hops (71 atoms, at least 6 paths, minima and saddles relaxed again with 287 atoms): 4.3 min on 16 vCPUs (Intel Xeon).", "The learned potential PET-MAD, finite-difference Hessian to precondition DFT's steps, 3 runs (71 atoms): 48 to 53 s each on 4 vCPUs, summing to 2.5 min.", "Together these used 8.3 vCPU-hours."]}}